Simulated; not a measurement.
{"film": "TiSi2", "face": "C49-TiSi₂(021)", "precursor": "Ti(CH3CH(CH3)O)4", "co_reactants": ["SiH3Cl"], "about": "A calculated cycle of thermal atomic layer deposition (ALD), in growth on one face of the film itself, so it says nothing of nucleation on another material. Its values are calculated, and use a measurement only where they say so. The precursor and the process may never have been tried, and volatility wasn't calculated. * marks an adsorbed species, (g) a gas and (s) a solid. Formulas show which atoms are joined, and no multiple bonds.", "caveat": "In rev-vdW-DF2's tests of this slab with Cl, CO and an adatom, a finer k-mesh than the energies' moved an energy of adsorption by up to 0.010 eV (0.7%), a wider cell (where the site was the same) by 0.01 eV (0.8%), and more held layers by 0.04 eV (3.3%), where the percentages are of those energies' mean size. By rev-vdW-DF2's static energies this ending would take up more Si even at the film's Si-poor limit, so a lone fragment here binds to a face that would probably be partly covered. The solid TiSi2 of a cycle's reactions is the usual form, against which this one's static energy is -0.015 eV an atom in rev-vdW-DF2. The film is taken to be this form of the crystal, though it may grow in another, or be amorphous.", "series": ["Thermal ALD on C49-TiSi₂(021) with SiH3Cl, in which the metal's precursor changes", "Thermal ALD on C49-TiSi₂(021) from Ti(CH3CH(CH3)O)4, in which the co-reactant changes", "Thermal ALD from Ti(CH3CH(CH3)O)4 and SiH3Cl, in which the film or its face changes"], "conditions": "Ti(CH3CH(CH3)O)4 at 10 Pa for 2 s, then SiH3Cl at 100 Pa for 10 s, each followed by 5 s in vacuum.", "method": {"slab": "The slab was cut from the crystal at rev-vdW-DF2's lattice (a = 3.537, b = 13.585, c = 3.572 Å), and is 8.6 Å thick, with its lowest 56% of atoms held and Si outermost. In rev-vdW-DF2 it had the lowest surface energy, by only 0.1%, of 34 endings of 9 low-index faces that aren't polar, each in its smallest cell, at chemical potentials midway between those of the film's equilibria with its two neighbouring solids.", "dft": "Plane-wave PAW DFT in our DFT code. Each adsorbed fragment and each step was calculated alone on a slab about 11 to 14 Å wide. Learned potentials proposed poses and paths, and rev-vdW-DF2 gave the structures and the adsorbates' harmonic vibrations. r²SCAN+rVV10, optB88-vdW and RPBE are single points on those. optB88-vdW is close kin to rev-vdW-DF2, so their agreement shows little. RPBE has no dispersion, and can leave a molecule unbound on those structures, which acts as a false barrier to its landing, so its kinetics means little for bulky precursors.", "network": "The steps were listed by rule: the loss of each ligand, the scissions of small fragments, chosen transfers of H and of ligands, and the ways to volatile products. A step outside that list may be faster. A metal complex or silane that any of our cycles doses is taken only in the pose in which it lands, even where a step makes it on the face. Some have a form that is lower by 0.2 to about 2 eV, so such a step can be far too slow. A larger ligand breaks down only by the one or two routes that a rough search with the learned potential PET-MAD found easiest, and takes H in one order. That choice matters: for one Ru precursor, adding other cycles' carbon fragments cut the growth 7 to 600 times, and the precursor's own deposition thousands of times.", "rates": "Harmonic transition-state theory, on the adsorbates' own modes less a saddle's lowest, with those under 50 cm⁻¹ raised to that, and ideal gases with their full entropy. There's no tunnelling, and equivalent paths count once. Diffusion and a molecule's landing in its adsorbed state are assumed to have no barrier. An atom joins or leaves a solid, with no barrier, as a bare adatom. On a flat face a lone one usually lies well above the solid, so the last ligand may leave more easily at a real step or island. A metal atom can also do so with one of the face's O, as at a kink, and in a further run with one halogen. Either can give etching, which may or may not be real. Where DFT's layers of a compound film's own elements, or of Al or Zn, gather into islands, atoms also pass straight between those and the solids, which can speed etching as well as growth, though a step's values are a lone adatom's. Other atoms first have to leave theirs.", "simulation": "Our own mean-field rate equations, with 15 sites a nm² and nothing fitted to measurements, ran from the clean face for up to 100 cycles. Residues can go on building up for thousands, so even a growth that isn't marked as still changing may later fall, or stop. By-products never return, one with a metal, Si or B but no C or H leaves no faster than its vapour pressure in that functional allows (where it isn't also a reactant, and the calculated solids and 100 Pa of O2 can make it up; RPBE's is often many powers of ten above the others', and can give false etching), and the face keeps its structure. In a cycle, residues stay on top and block the face, and a solid that their chemical potentials favour is only noted. The precursor was also run by itself, on the steps that all its cycles on this face share, and once more with its metal's carbides, nitrides, oxides and phosphides free to grow and one atomic layer of the film within reach. Any carbon of its own can also become graphite, with no barrier, in a third such run, and in no other. In those three its own O, and its N except on a nitride, are crowded as its other fragments are. No other solid has a surface of its own, so the model can miss the growth of an oxide that ends a real window. The cycles ended sooner only where they repeated exactly, or were very slow to integrate. Any others are marked as still changing if their deposit varied by over 5% plus 0.005 atoms a nm² in the last 30, unless they swing. A swing's mean can depend on the time steps. The metal and each calculated compound of the film's two elements can grow, with no barrier to nucleation or to mixing, though a bare metal atom reaches a compound only through its pure solid, and one atomic layer of the earlier film can react in each cycle, or in the whole of a reactant's run by itself. Many windows rest on that depth. Si or B that nothing takes up stays adsorbed, so its dose limits itself by assumption. Bare foreign adatoms that are under 1e-20 a site name no solid, unless the face also holds islands of them, or bare carbon chains.", "crowding": "A fragment's binding weakens as in DFT's layers of it, or of one with the same two or more atoms other than H, and steeply beyond the densest, which a small cell can make too sharp for a large ligand. Any other, and NH3, is raised by the layer's spreading pressure times its van der Waals footprint, and if it's volatile by at most its binding. Any attraction in DFT's layers is left out, unless single atoms gather into islands. A gas with a calculated vapour pressure counts as volatile above 1e-4 Pa, a sharp switch that can itself start or stop the growth. Only this cycle's own layers lend their curves, so another cycle on this face may crowd the same fragment differently. A molecule that may lie on top of the layer takes almost no room, so one that evaporates slowly can pile up past a layer. A metal complex's saddle is raised as its reactants are, and any other by the mean of its two sides. There are no hydrogen bonds between unlike species, so NH3 and H2O are hindered too much. In 5678 of our rev-vdW-DF2 calculations of a fragment or a saddle in a layer of another, made after this rule was chosen, the mean rise was 0.52 eV, and 0.80 eV by this rule, whose mean error was 0.50 eV (77% of the rises' mean size). 40% of those layers were of O, CO, Cl or F, and 75% on pure metals. A full layer can jam, since a step's products need their whole size in it, which can give a false lack of growth. Growth can be very sensitive to those sizes: making one residue 7% smaller cut one cycle's a hundredfold, and giving fragments that differ only in H their own sizes, in place of one, moved some onsets by over 200 K, in several functionals alike. The model also assumes that H crowds only H, that bare metal atoms crowd only each other, that a co-reactant's own O, N, halogen, Si, B, Al or Zn species crowd only each other (but for O beside a halide or oxide precursor), and that all the rest crowd each other. In DFT's layers those groups do crowd each other. The assumption stands in for a real layer's defects and for reactions on top of it, so the groups' amounts can add up to more than a real face holds. One further run has a single group. Where a layer was calculated in two cells, and its lone fragment binds more strongly in the wider one than in the narrower, that gain is left out, as is any smaller repulsion."}, "checks_against_measurements": ["This model missed our pass mark against published processes (70% of each outcome right, and temperatures within 50 K, better than guessing their median and 75% in order). So did an earlier version, whose cases guided its changes. It ran at its own doses, on flat faces, and is fitted to no case, but wasn't built blind to any. Growth counted, self-limited or not, at any temperature that the paper tried, unless one foreign solid stayed favoured. The figures are rev-vdW-DF2's. Its new cases are too few for a pass. Of 6 processes that grew the metal, it grew it in 3, but all of those are just old cases with one more dose. In 6 that grew an oxide or a nitride, it grew no metal, but nothing else either. For 7 precursors, its temperatures of decomposition were a mean 219 K from the published ones (42% of the absolute temperature; +162 K with its sign), or 120 K (23%; +40 K) if their carbon can become graphite, against 85 K for guessing their median. Many of the published ones are only upper bounds, and one is disputed. On the old cases, which are no test of the changes, it grew the metal in 19 of the 24 that did (RPBE in 4, and rev-vdW-DF2 in 2 if every adsorbate crowds every other), and wrongly in 3 of the 11 that didn't. It was off by 78 K (16%; +58 K) in 18 lowest reported temperatures of growth, against 47 K for guessing, and by 267 K (50%; +255 K) in 8 of decomposition, or 126 K (24%; +37 K) with graphite, against 86 K. Temperatures outside 50 to 650 °C count as those ends, and without graphite 9 of the 15 precursors didn't decompose below 650 °C. Most of the processes that grew the metal burn the ligands of Ru, Rh or Ir, and none confirms the model's growth from a chloride, or of a silicide or an aluminide.", "The model also missed our pass mark on published processes for Co, Cu, Ni, Pt, W and four nitrides, with no silicide or aluminide among them. They were listed beforehand, but the model was then changed after runs on closely related cycles, and a few weren't calculated. In rev-vdW-DF2 it grew the metal in 13 of 15 that did (7 if every adsorbate crowds every other, and 4 in RPBE), though two of those were only a Cu precursor's own decomposition. The count stayed at 13 until more of nitrogen's steps were added, which made it 14, but that came after these results had been seen, so the gain is no test. It grew the metal in just 2 of 12 more that had been set aside as poorer tests. It grew a conducting nitride in 2 of 10 that did, and only from 450 °C. Of 28 that gave an oxide, another nitride or nothing, it wrongly grew the conductor in 11 (4 with that crowding), and nothing in 14. With O₂ or O₃ as the only co-reactant, all 12 processes of Co, Cu, Ni and W really gave oxides, but it gave the metal in 7. It was off by a mean 122 K (23% of the absolute temperature; +89 K with its sign) in 11 lowest reported temperatures of growth, most of all on the nitrides, against 79 K for guessing their median. In 11 temperatures of decomposition, many only bounds and none on Cu or Ni, it was off by 264 K (51%; +264 K), or 135 K (26%; +84 K) with graphite, against 66 K. Those figures count as 650 °C the 2 that didn't grow below that, and the 7 that didn't decompose (1 with graphite).", "Against the tabulated enthalpies of 26 whole reactions of 12 precursors (halides, carbonyls and RuO₄), for each molecule of precursor, the mean absolute error was 1.57 eV (47% of the mean size) in rev-vdW-DF2, 1.59 (47%) in r²SCAN+rVV10, 1.94 (57%) in optB88-vdW and 1.76 (52%) in RPBE. Every one was too far uphill in every method, so the methods' spread doesn't show this error. VASP repeated three of them in all but RPBE, and was a further 0.05 to 0.36 eV uphill (2% to 13% of the error). In rev-vdW-DF2, 93 differences between them of over 0.3 eV (5.1 on average) were 15% off, and 95% had the right sign. So rev-vdW-DF2 missed our pass mark (0.5 eV and 15%). For 3 that burn two precursors' ligands, the mean absolute error was 5.53 eV (8.9% of the mean size) in rev-vdW-DF2, 4.46 (7.1%) in r²SCAN+rVV10, 5.67 (9.1%) in optB88-vdW and 4.88 (7.8%) in RPBE. So rev-vdW-DF2 missed our pass mark (the same).", "Against 15 barriers of small molecules on Ru, Rh, Ir and NiAl, derived from measurements (three are those of functionals that match molecular beams, one of them RPBE), the mean absolute error was 0.41 eV (46% of the mean size) in rev-vdW-DF2, 0.50 (55%) in r²SCAN+rVV10, 0.35 (39%) in optB88-vdW and 0.16 (18%) in RPBE. On average rev-vdW-DF2 put the 7 from the gas 0.56 eV (77%) too low, the 5 splittings on the surface 0.29 eV (31%) too low and the 3 recombinations 0.28 eV (22%) too high. In rev-vdW-DF2, 29 differences between them of over 0.2 eV (0.87 on average) were 58% off, and 86% had the right sign. So rev-vdW-DF2 missed our pass mark (0.2 eV and 25%, with differences under 50% off and 85% right in sign). RPBE met it. Trends between faces are barely tested. No measured case had a halogen, a precursor or a large ligand, or was on Mo or a silicide.", "Against 9 binding energies of H, O and small molecules on Ru, Rh and Ir, derived from measurements, the mean absolute error was 0.33 eV (29% of the mean size) in rev-vdW-DF2, 0.49 (43%) in r²SCAN+rVV10, 0.33 (29%) in optB88-vdW and 0.29 (25%) in RPBE. In rev-vdW-DF2, all of them were too strong. RPBE's error is mostly that of NH₃ and two alkanes, which it binds too weakly or not at all. In rev-vdW-DF2, 7 differences between them of over 0.2 eV (0.61 on average) were 25% off, and 100% had the right sign. So rev-vdW-DF2 missed our pass mark (0.2 eV and 25%, with differences under 50% off and 85% right in sign). Trends between faces are barely tested. No measured case had a halogen, a precursor or a large ligand, or was on Mo or a compound."], "this_network": {"fragments": 79, "steps": {"with a saddle": 113, "with no saddle on their lowest proposed path": 1, "with an estimated top": 2, "dropped, since a fragment of theirs falls apart by itself": 2}, "layers": 17}, "how_steps_are_given": "Each functional's list is the reaction energy and the barrier (electronic, in eV), and log10 of the rate constant per second at 200, 300 and 400 °C. All are for the bare face, and count from reactants that lie apart, so crowding changes them. A rate is the constant times each reactant's coverage, and a landing's is for one site at its dose's pressure. The bonds and the prefactor are rev-vdW-DF2's, and the prefactor goes with the electronic barrier at 300 °C. The lists of fastest steps rank only scissions, chosen transfers and desorption, and not additions or most other reverse steps, which may be faster.", "cycle": {"simulation": "rev-vdW-DF2's at 400 °C", "outcome": "no growth of TiSi2, with solid SiC favoured; the precursor by itself deposits more if its residues can form TiC", "route": "A closed route for one unit of film, which doesn't run at any useful rate. It's pieced together from the commonest steps in any of that simulation's cycles, with a preference for taking up a co-reactant and for ordinary by-products.", "net": {"reaction": "Ti(CH3CH(CH3)O)4(g) + 4 SiH3Cl(g) → TiSi2(s) + 4 CH3C(CH3)O(g) + 2 SiCl2(g) + 8 H2(g)", "electronic energy, and free energy at 200, 300 and 400 °C with each gas at 1 bar, in eV": {"rev-vdW-DF2": [7.77, 0.88, -0.35, -1.58], "r²SCAN+rVV10": [9.15, 2.26, 1.03, -0.21], "optB88-vdW": [8.4, 1.5, 0.28, -0.96], "RPBE": [6.95, 0.06, -1.17, -2.4]}, "agreement": "The functionals disagree on the sign at 300 °C, where they differ by up to 2.20 eV, or 311% of its mean size.", "by_other_methods": {"about": "Enthalpy at 298 K, partly from measurement. The gases and the solid's free atoms are in each method, in Gaussians, with rev-vdW-DF2's vibrations. The atoms condense by their elements' measured enthalpies of sublimation (CRC Handbook, 2000), and a compound forms from its elements in rev-vdW-DF2. It has no spin–orbit coupling, whose lowering of a heavy atom would put deposition further downhill. No rate or simulation uses it. Against the tabulated enthalpies of 12 reductions of gaseous halides and oxides by H₂, the mean absolute error was 0.46 eV (20% of the mean size) in ωB97M-V, 0.55 (23%) in ωB97M(2) and 0.35 (15%) in CCSD(T). So ωB97M-V missed our pass mark (0.5 eV and 15%). On the 26 reactions by which the slabs' methods were checked, the mean absolute error was 0.72 eV (21% of the mean size) in ωB97M-V, 0.85 (25%) in ωB97M(2) and 0.32 (9.4%) in CCSD(T). On the 3 that burn ligands, the mean absolute error was 1.68 eV (2.7% of the mean size) in ωB97M-V, 1.68 (2.7%) in ωB97M(2) and 0.32 (2.1%) in CCSD(T) (on the 1 that gave a value). No scored case had Rh or Ir.", "enthalpy_at_25_°C_eV": {"ωB97M-V": 6.78, "ωB97M(2)": 7.29}}}, "doses": [{"dose": "Ti(CH3CH(CH3)O)4", "sum": "Ti(CH3CH(CH3)O)4(g) + 2 Si* → TiSi2(s) + 4 CH3C(CH3)O(g) + 2 H2(g)", "steps": [{"step": "Ti(CH3CH(CH3)O)4(g) → Ti(CH3CH(CH3)O)4*", "rev-vdW-DF2": [-1.84, 0.0, 3.7, 3.6, 3.6], "r²SCAN+rVV10": [-2.12, 0.0, 3.7, 3.6, 3.6], "optB88-vdW": [-2.02, 0.0, 3.7, 3.6, 3.6], "RPBE": [0.65, 0.65, -12.5, -11.0, -10.0]}, {"step": "Ti(CH3CH(CH3)O)4* → Ti(CH3CH(CH3)O)3* + CH3CH(CH3)O*", "rev-vdW-DF2": [-0.75, 0.31, 9.8, 10.4, 10.8], "r²SCAN+rVV10": [-0.82, 0.37, 9.2, 9.9, 10.4], "optB88-vdW": [-0.66, 0.31, 9.8, 10.3, 10.7], "RPBE": [-0.7, 0.23, 10.7, 11.1, 11.4], "bonds_at_the_saddle": "Ti–O 2.93 Å", "log10_prefactor": 13.1}, {"step": "Ti(CH3CH(CH3)O)3* → Ti(CH3CH(CH3)O)2* + CH3CH(CH3)O*", "rev-vdW-DF2": [-0.58, 0.46, 7.7, 8.5, 9.2], "r²SCAN+rVV10": [-0.56, 0.49, 7.3, 8.2, 8.9], "optB88-vdW": [-0.6, 0.43, 7.9, 8.8, 9.3], "RPBE": [-0.32, 0.29, 9.5, 10.0, 10.4], "bonds_at_the_saddle": "Ti–O 2.94 Å", "log10_prefactor": 12.5}, {"step": "Ti(CH3CH(CH3)O)2* → Ti(CH3CH(CH3)O)* + CH3CH(CH3)O*", "rev-vdW-DF2": [-0.22, 0.53, 7.8, 8.8, 9.5], "r²SCAN+rVV10": [-0.31, 0.4, 9.1, 9.9, 10.4], "optB88-vdW": [-0.13, 0.59, 7.1, 8.2, 9.0], "RPBE": [-0.48, 0.0, 13.0, 13.1, 13.1], "bonds_at_the_saddle": "Ti–O 2.75 Å", "log10_prefactor": 13.4}, {"step": "Ti(CH3CH(CH3)O)* → Ti(CH3C(CH3)O)* + H*", "rev-vdW-DF2": [0.27, 0.94, 4.4, 5.9, 6.9], "r²SCAN+rVV10": [0.22, 0.97, 4.1, 5.6, 6.7], "optB88-vdW": [0.31, 0.99, 3.8, 5.4, 6.5], "RPBE": [0.6, 1.23, 1.3, 3.3, 4.7], "bonds_at_the_saddle": "C–H 2.03 Å", "log10_prefactor": 14.1}, {"step": "Ti(CH3C(CH3)O)* → Ti* + CH3C(CH3)O*", "rev-vdW-DF2": [0.7, 1.3, -1.5, 0.9, 2.6], "r²SCAN+rVV10": [0.75, 1.32, -1.8, 0.7, 2.4], "optB88-vdW": [0.69, 1.31, -1.6, 0.8, 2.5], "RPBE": [0.95, 1.3, -1.5, 0.9, 2.6], "bonds_at_the_saddle": "Ti–O 3.27 Å", "log10_prefactor": 12.3}, {"step": "CH3CH(CH3)O* → CH3C(CH3)O* + H*", "times": "3", "rev-vdW-DF2": [0.51, 1.58, -2.1, 0.6, 2.5], "r²SCAN+rVV10": [0.58, 1.72, -3.6, -0.6, 1.5], "optB88-vdW": [0.53, 1.61, -2.4, 0.3, 2.3], "RPBE": [0.68, 1.56, -1.9, 0.7, 2.6], "bonds_at_the_saddle": "C–H 1.60 Å", "log10_prefactor": 14.5}, {"step": "CH3C(CH3)O* → CH3C(CH3)O(g)", "times": "4", "rev-vdW-DF2": [1.5, 1.5, 3.4, 6.1, 7.9], "r²SCAN+rVV10": [1.57, 1.57, 2.7, 5.5, 7.4], "optB88-vdW": [1.57, 1.57, 2.7, 5.5, 7.4], "RPBE": [0.41, 0.41, 13.0, 13.1, 13.1], "log10_prefactor": 19.3}, {"step": "2 H* → H2*", "times": "2", "note": "Its top is the highest of several saddles.", "rev-vdW-DF2": [0.77, 0.95, 3.6, 5.5, 6.8], "r²SCAN+rVV10": [0.99, 1.16, 1.5, 3.7, 5.3], "optB88-vdW": [0.72, 0.92, 4.0, 5.9, 7.1], "RPBE": [0.57, 0.84, 4.9, 6.5, 7.7], "bonds_at_the_saddle": "H–H 0.77 Å", "log10_prefactor": 13.9}, {"step": "H2* → H2(g)", "times": "2", "rev-vdW-DF2": [0.05, 0.05, 11.1, 11.0, 11.0], "r²SCAN+rVV10": [0.04, 0.04, 11.2, 11.1, 11.0], "optB88-vdW": [0.06, 0.06, 11.0, 10.9, 10.9], "RPBE": [-0.01, 0.0, 11.7, 11.5, 11.4], "log10_prefactor": 11.5}, {"step": "Ti* → Ti(s)", "reaction_energy_eV": {"rev-vdW-DF2": 0.47, "r²SCAN+rVV10": 0.6, "optB88-vdW": 0.43, "RPBE": 0.49}}, {"step": "1/2 Ti(s) + Si* → 1/2 TiSi2(s)", "times": "2", "reaction_energy_eV": {"rev-vdW-DF2": -0.81, "r²SCAN+rVV10": -0.82, "optB88-vdW": -0.71, "RPBE": -0.78}}]}, {"dose": "SiH3Cl", "sum": "4 SiH3Cl(g) → 2 SiCl2(g) + 6 H2(g) + 2 Si*", "steps": [{"step": "SiH3Cl(g) → SiH3Cl*", "times": "4", "rev-vdW-DF2": [-0.41, 0.0, 5.0, 5.0, 4.9], "r²SCAN+rVV10": [-0.4, 0.0, 5.0, 5.0, 4.9], "optB88-vdW": [-0.39, 0.0, 5.0, 5.0, 4.9], "RPBE": [0.22, 0.22, -0.8, -0.2, 0.3]}, {"step": "SiH3Cl* → SiH2Cl* + H*", "times": "4", "rev-vdW-DF2": [-0.99, 0.14, 11.4, 11.5, 11.6], "r²SCAN+rVV10": [-1.17, 0.14, 11.3, 11.5, 11.6], "optB88-vdW": [-0.94, 0.19, 10.8, 11.1, 11.3], "RPBE": [-0.86, 0.23, 10.4, 10.7, 11.0], "bonds_at_the_saddle": "Si–H 1.75 Å", "log10_prefactor": 12.7}, {"step": "SiH2Cl* → SiHCl* + H*", "times": "4", "rev-vdW-DF2": [-0.15, 0.53, 8.1, 9.0, 9.6], "r²SCAN+rVV10": [-0.27, 0.63, 7.1, 8.2, 8.9], "optB88-vdW": [-0.11, 0.55, 7.9, 8.8, 9.5], "RPBE": [-0.19, 0.59, 7.5, 8.5, 9.2], "bonds_at_the_saddle": "Si–H 2.23 Å", "log10_prefactor": 13.7}, {"step": "SiHCl* → SiCl* + H*", "times": "4", "rev-vdW-DF2": [-0.48, 0.24, 11.1, 11.5, 11.7], "r²SCAN+rVV10": [-0.5, 0.36, 9.9, 10.5, 10.9], "optB88-vdW": [-0.36, 0.36, 9.8, 10.4, 10.8], "RPBE": [-0.42, 0.31, 10.4, 10.9, 11.2], "bonds_at_the_saddle": "Si–H 2.17 Å", "log10_prefactor": 13.6}, {"step": "SiCl* → Cl* + Si*", "times": "2", "rev-vdW-DF2": [-0.18, 0.71, 5.0, 6.3, 7.2], "r²SCAN+rVV10": [-0.22, 0.82, 3.9, 5.4, 6.4], "optB88-vdW": [-0.23, 0.74, 4.7, 6.0, 7.0], "RPBE": [0.05, 0.78, 4.3, 5.7, 6.7], "bonds_at_the_saddle": "Si–Cl 2.57 Å", "log10_prefactor": 12.6}, {"step": "SiCl* + Cl* → SiCl2*", "times": "2", "rev-vdW-DF2": [0.72, 1.12, 0.7, 2.8, 4.3], "r²SCAN+rVV10": [0.73, 1.32, -1.5, 1.0, 2.7], "optB88-vdW": [0.6, 1.06, 1.4, 3.3, 4.7], "RPBE": [0.56, 1.22, -0.4, 1.9, 3.5], "bonds_at_the_saddle": "Si–Cl 2.38 Å", "log10_prefactor": 12.6}, {"step": "SiCl2* → SiCl2(g)", "times": "2", "rev-vdW-DF2": [2.13, 2.13, -4.8, -1.1, 1.5], "r²SCAN+rVV10": [2.53, 2.53, -9.1, -4.6, -1.5], "optB88-vdW": [2.08, 2.08, -4.3, -0.7, 1.9], "RPBE": [1.49, 1.49, 2.0, 4.5, 6.3], "log10_prefactor": 17.6}, {"step": "2 H* → H2*", "times": "6", "values": "as above"}, {"step": "H2* → H2(g)", "times": "6", "values": "as above"}]}]}, "competing_reactions": {"fastest_steps_of_each_reactant_and_ligand": {"Ti(CH3CH(CH3)O)4*": [{"step": "Ti(CH3CH(CH3)O)4* → Ti(CH3CH(CH3)O)3* + CH3CH(CH3)O*", "values": "as above"}, {"step": "Ti(CH3CH(CH3)O)4* → Ti(CH3CH(CH3)O)4(g)", "rev-vdW-DF2": [1.84, 1.84, 2.6, 5.9, 8.1], "r²SCAN+rVV10": [2.12, 2.12, -0.4, 3.4, 6.0], "optB88-vdW": [2.02, 2.02, 0.7, 4.3, 6.7], "RPBE": [-0.65, 0.0, 13.0, 13.1, 13.1], "log10_prefactor": 22.1}, {"step": "Ti(CH3CH(CH3)O)4* → Ti(CH3CH(CH3)O)3(CH3C(CH3)O)* + H*", "rev-vdW-DF2": [-0.39, 1.23, 1.4, 3.4, 4.8], "r²SCAN+rVV10": [-0.42, 1.24, 1.3, 3.3, 4.8], "optB88-vdW": [-0.36, 1.29, 0.8, 2.9, 4.4], "RPBE": [-0.28, 1.53, -1.8, 0.8, 2.6], "bonds_at_the_saddle": "C–H 1.78 Å", "log10_prefactor": 14.2}], "SiH3Cl*": [{"step": "SiH3Cl* → SiH3Cl(g)", "rev-vdW-DF2": [0.41, 0.41, 12.1, 12.7, 13.1], "r²SCAN+rVV10": [0.4, 0.4, 12.1, 12.7, 13.1], "optB88-vdW": [0.39, 0.39, 12.3, 12.8, 13.1], "RPBE": [-0.22, 0.0, 13.0, 13.1, 13.1], "log10_prefactor": 16.2}, {"step": "SiH3Cl* → SiH3* + Cl*", "note": "In DFT further bonds parted beyond its top.", "rev-vdW-DF2": [-1.29, 0.07, 11.9, 11.9, 11.9], "r²SCAN+rVV10": [-1.44, 0.1, 11.5, 11.6, 11.7], "optB88-vdW": [-1.24, 0.14, 11.1, 11.2, 11.3], "RPBE": [-1.02, 0.17, 10.7, 10.9, 11.1], "bonds_at_the_saddle": "Si–Cl 2.23 Å", "log10_prefactor": 12.5}, {"step": "SiH3Cl* → SiH2Cl* + H*", "values": "as above"}], "CH3CH(CH3)O*": [{"step": "CH3CH(CH3)O* → CH3C(CH3)O* + H*", "values": "as above"}]}, "the_precursor_alone": {"about": "One dose and purge of the precursor on the clean face at 400 °C, in rev-vdW-DF2's simulation.", "gases_given_off_less_taken_up_per_nm2": {"H2(g)": 5.2, "CH3C(CH3)O(g)": 2.3, "Ti(CH3CH(CH3)O)4(g)": -0.87}, "left_on_each_nm2": {"Si*": 3.8, "C*": 3.4, "O*": 1.1}, "one_of_its_routes": "TiSi2(s) + Ti(CH3CH(CH3)O)4(g) → 2 TiSi(s) + 4 CH3C(CH3)O(g) + 2 H2(g)", "steps": [{"step": "Ti(CH3CH(CH3)O)4(g) → Ti(CH3CH(CH3)O)4*", "values": "as above"}, {"step": "Ti(CH3CH(CH3)O)4* → Ti(CH3CH(CH3)O)3* + CH3CH(CH3)O*", "values": "as above"}, {"step": "Ti(CH3CH(CH3)O)3* → Ti(CH3CH(CH3)O)2* + CH3CH(CH3)O*", "values": "as above"}, {"step": "Ti(CH3CH(CH3)O)2* → Ti(CH3CH(CH3)O)* + CH3CH(CH3)O*", "values": "as above"}, {"step": "Ti(CH3CH(CH3)O)* → Ti(CH3C(CH3)O)* + H*", "values": "as above"}, {"step": "Ti(CH3C(CH3)O)* → Ti* + CH3C(CH3)O*", "values": "as above"}, {"step": "CH3CH(CH3)O* → CH3C(CH3)O* + H*", "times": "3", "values": "as above"}, {"step": "CH3C(CH3)O* → CH3C(CH3)O(g)", "times": "4", "values": "as above"}, {"step": "2 H* → H2*", "times": "2", "values": "as above"}, {"step": "H2* → H2(g)", "times": "2", "values": "as above"}, {"step": "Ti* → Ti(s)", "values": "as above"}, {"step": "TiSi2(s) → TiSi(s) + Si*", "times": "2", "reaction_energy_eV": {"rev-vdW-DF2": 0.1, "r²SCAN+rVV10": 0.0, "optB88-vdW": -0.03, "RPBE": 0.07}}, {"step": "1/2 Ti(s) + Si* → 1/2 TiSi2(s)", "times": "2", "values": "as above"}]}, "by_thermodynamics": {"about": "Each reactant's most favourable overall reaction by itself or with the film, whatever its rate, among the calculated solids and this network's gases, by rev-vdW-DF2's free energy at 300 °C.", "Ti(CH3CH(CH3)O)4": {"reaction": "13/3 TiSi2(s) + Ti(CH3CH(CH3)O)4(g) → 2 SiO2(s) + 20/3 SiC(s) + 16/3 TiC(s) + 14 H2(g)", "electronic energy, and free energy at 200, 300 and 400 °C with each gas at 1 bar, in eV": {"rev-vdW-DF2": [-6.44, -15.76, -17.06, -18.38], "r²SCAN+rVV10": [-7.43, -16.75, -18.05, -19.36], "optB88-vdW": [-8.14, -17.47, -18.76, -20.08], "RPBE": [-1.7, -11.02, -12.32, -13.64]}, "agreement": "The functionals agree on the sign at 300 °C, where they differ by up to 6.44 eV, or 39% of its mean size."}, "SiH3Cl": {"reaction": "1/4 TiSi2(s) + SiH3Cl(g) → 3/2 Si(s) + 1/4 TiCl4(g) + 3/2 H2(g)", "electronic energy, and free energy at 200, 300 and 400 °C with each gas at 1 bar, in eV": {"rev-vdW-DF2": [-0.28, -0.62, -0.68, -0.75], "r²SCAN+rVV10": [-0.23, -0.58, -0.64, -0.7], "optB88-vdW": [-0.35, -0.69, -0.76, -0.82], "RPBE": [-0.1, -0.44, -0.5, -0.57]}, "agreement": "The functionals agree on the sign at 300 °C, where they differ by up to 0.26 eV, or 40% of its mean size."}}, "decomposition_in_the_gas": {"method": "Single points in Gaussian bases in our DFT code, on PBE0-D3(BJ) structures, for the single steps that a search with the learned potential OrbMol-v2 found likeliest. Saddles have transition-state theory's rates, and bonds that break without one a ceiling, from rejoining at every collision. The rates are for 10 Pa of the vapour in 100 Pa of N2, and are forward ones alone, so less is lost where the products rejoin. Surfaces, chains and routes of several steps aren't counted, and can be far faster. Against 5 measured rates of silanes' and aluminium alkyls' eliminations at high pressure, the rates were off by a mean factor of 18.1 in ωB97M-V, 19.8 in PBE0-D3(BJ) and 86.0 in r²SCAN-D4. As free-energy barriers, in ωB97M-V, 8 differences between them of over 0.2 eV (0.68 on average) were 29% off, and 100% had the right sign. So ωB97M-V missed our pass mark (tenfold, with differences under 50% off and 85% right in sign). No transition metal's rate was checked, nor the slowing at low pressure. These rates aren't in the simulation.", "Ti(CH3CH(CH3)O)4": {"fastest_at_400_°C": "Ti(CH3CH(CH3)O)4 → TiH(CH3CH(CH3)O)3 + CH3C(CH3)O", "log10 of the calculated channels' forward rate per second at 200, 300 and 400 °C": {"ωB97M-V": [-7.2, -3.5, -0.9], "PBE0-D3(BJ)": [-8.4, -4.5, -1.8], "r²SCAN-D4": [-7.6, -3.8, -1.2], "ωB97M(2)": [-7.8, -4.0, -1.3]}}, "SiH3Cl": {"fastest_at_400_°C": "SiH3Cl → SiHCl + H2", "log10 of the calculated channels' forward rate per second at 200, 300 and 400 °C": {"ωB97M-V": [-16.1, -11.2, -7.7], "PBE0-D3(BJ)": [-14.9, -10.2, -6.9], "r²SCAN-D4": [-14.4, -9.8, -6.6], "ωB97M(2)": [-17.2, -12.1, -8.5], "CCSD(T)": [-16.5, -11.5, -8.0]}}}}, "simulated_growth": {"about": "Simulated every 25 °C. Growth is the metal's atoms a nm² in the last cycle, and counts from 0.15. It's unlimited, as in chemical vapour deposition, if it's over 30 or if a dose of the precursor by itself still deposits over a quarter as much after 200 to 1,900 s of it, on the shared steps, which lack any traps or routes that this cycle's add. That deposit may then still be changing, by tenfold or more. What one reactant deposits otherwise is named at about that share, and etching is a net loss of the metal. Such rates assume an endless supply of gas. Self-limited growth needn't be saturated, since the cycle may clear the residues that stop a reactant by itself. A window is where growth is self-limited, the metal's share of the deposit is within 9 at.% of the film's, the precursor doesn't go on depositing with its residues, and no foreign solid is named. One is named only if it's favoured at the end of every dose (in unlimited growth, of the precursor's), among the elements and the incomplete set of compounds, nearly all binary, that were calculated. The face also has to hold over one atom a nm² of each of its foreign elements, even if only in whole ligands, so a solid may be favoured within a window too. Of several, the one that gains most for each of its atoms is named, though another may be more stable. All four functionals put every checked deposition from a halide, a carbonyl or RuO4 too far uphill, by about half of its enthalpy's mean size, so a lack of growth, or etching, may be false even where they agree.", "doubt": "Any metal from the precursor by itself grows at this compound face's rates, though it would soon cover the face, so such growth may be false. The precursor's carbon has no sink in the model's main runs, so any that stays shuts the face, and limits the growth by assumption. A lack of deposition by the precursor alone, or a window's upper end, is therefore no sign that it's stable. In the other limit, if its carbon can also become graphite with no barrier, which may be too easy, the precursor alone first goes on depositing at 200 °C in rev-vdW-DF2. Only bare C atoms and chains become graphite, so any other fragments can jam the face, and delay that by over 100 K. Near or below the simulated amounts of SiCl*, DFT's layers rebuild the face or react, so their saturation is unsure, and a real face may go on reacting.", "rev-vdW-DF2": {"°C": [100, 150, 200, 250, 300, 350, 400], "Ti in a cycle": [0, 0, 0, 0, 0, 0, 0], "Si in a cycle": [0, 0, 0, 0, 0, 0, 0], "Ti from the precursor alone, with no sink for its carbon": [0, 0, 0.028, 0, 0, 0, 0], "the same if its residues can form solids": [0, 0, 0.0082, 0.029, 0.053, 0.22, 0.29], "Ti from the precursor alone, if its residues can form solids, and its carbon graphite, with no barrier": [0, 0, 0.17, 2.4, 12, 48, 100], "still_changing_in_the_last_cycle": "525 to 575 °C", "C left in broken ligands by its first dose": [0.44, 4.1, 3.8, 3.5, 3.4, 3.4, 3.4], "at_400_°C_where_the_cycles_give_no_growth": {"left_on_each_nm2": {"Si*": 15, "C*": 3.5, "O*": 1.1}, "most_limiting_step": "Ti(CH3CH(CH3)O)4* → Ti(CH3CH(CH3)O)3* + CH3CH(CH3)O*, in the dose and purge of Ti(CH3CH(CH3)O)4. Its barrier on the bare face is 0.31 eV. Made ten times faster both ways, it raises the growth a few cycles later from 0.0021 to 0.0064, the most of 13 tried that pile up no residue. Over the last 20 of 200 more cycles the mean growth is 0.0053 with that haste, and 0.0021 without."}}, "r²SCAN+rVV10": {"°C": [100, 150, 200, 250, 300, 350, 400], "Ti in a cycle": [0, 0, 0, 0, 0, 0, 0], "Si in a cycle": [0, 0, 0, 0, 0, 0, 0], "Ti from the precursor alone, with no sink for its carbon": [0, 0, 0.008, 0, 0, 0, 0], "the same if its residues can form solids": [0, 0, 0.0086, 0.033, 0.13, 0.071, 0.74], "Ti from the precursor alone, if its residues can form solids, and its carbon graphite, with no barrier": [0, 0, 0.023, 0.39, 3.7, 11, 40], "still_changing_in_the_last_cycle": "200 and 625 to 650 °C", "C left in broken ligands by its first dose": [0.2, 0.68, 3.5, 3.5, 3.4, 3.4, 3.4], "at_400_°C_where_the_cycles_give_no_growth": {"left_on_each_nm2": {"Si*": 15, "C*": 3.5, "O*": 1.1}, "most_limiting_step": "Ti(CH3CH(CH3)O)4* → Ti(CH3CH(CH3)O)3* + CH3CH(CH3)O*, in the dose and purge of Ti(CH3CH(CH3)O)4. Its barrier on the bare face is 0.37 eV. Made ten times faster both ways, it raises the growth a few cycles later from 0.00031 to 0.0023, the most of 13 tried that pile up no residue. Over the last 20 of 200 more cycles the mean growth is 0.00058 with that haste, and 0.00018 without."}}, "optB88-vdW": {"°C": [100, 150, 200, 250, 300, 350, 400], "Ti in a cycle": [0, 0, 0, 0, 0, 0, 0], "Si in a cycle": [0, 0, 0, 0, 0, 0, 0], "Ti from the precursor alone, with no sink for its carbon": [0, 0, 0.0078, 0, 0, 0, 0], "the same if its residues can form solids": [0, 0, 0.026, 0.0088, 0.012, 0.045, 0.1], "Ti from the precursor alone, if its residues can form solids, and its carbon graphite, with no barrier": [0, 0, 0.071, 0.28, 4.6, 18, 42], "still_changing_in_the_last_cycle": "550 to 575 °C", "C left in broken ligands by its first dose": [0.047, 0.87, 3.8, 3.5, 3.4, 3.5, 3.5], "at_400_°C_where_the_cycles_give_no_growth": {"left_on_each_nm2": {"Si*": 15, "C*": 3.5, "O*": 1.1}, "most_limiting_step": "Ti(CH3CH(CH3)O)4* → Ti(CH3CH(CH3)O)3* + CH3CH(CH3)O*, in the dose and purge of Ti(CH3CH(CH3)O)4. Its barrier on the bare face is 0.31 eV. Made ten times faster both ways, it raises the growth a few cycles later from 0.0009 to 0.0037, the most of 13 tried that pile up no residue. Over the last 20 of 200 more cycles the mean growth is 0.0025 with that haste, and 0.0009 without."}}, "RPBE": {"°C": [100, 150, 200, 250, 300, 350, 400], "Ti in a cycle": [0, 0, 0, 0, 0, 0, 0], "Si in a cycle": [0, 0, 0, 0, 0, 0, 0.013], "Ti from the precursor alone, with no sink for its carbon": [0, 0, 0, 0, 0, 0, 0], "Ti from the precursor alone, if its residues can form solids, and its carbon graphite, with no barrier": [0, 0, 0, 0, 0, 0, 0], "still_changing_in_the_last_cycle": "450 and 625 °C", "C left in broken ligands by its first dose": [0, 0, 0, 0, 0, 0, 0], "at_400_°C_where_the_cycles_give_no_growth": {"left_on_each_nm2": {"Si*": 3.8}}}, "rev-vdW-DF2, if every adsorbate crowds every other": {"50 °C": "no growth of TiSi2, with solid SiC favoured", "75 to 100 °C": "no growth of TiSi2", "125 °C": "no growth of TiSi2, with solid SiC favoured", "150 °C": "no growth of TiSi2, with solid C favoured", "175 to 200 °C": "no growth of TiSi2, with solid SiC favoured", "225 to 350 °C": "no growth of TiSi2", "375 to 475 °C": "no growth of TiSi2; the precursor by itself deposits more if its residues can form TiC", "500 to 650 °C": "no growth of TiSi2"}, "rev-vdW-DF2, if a metal atom can join or leave the film with one halogen, as at a kink": {"50 to 300 °C": "no growth of TiSi2, with solid SiC favoured", "325 to 450 °C": "no growth of TiSi2, with solid SiC favoured; the precursor by itself deposits more if its residues can form TiC", "475 to 525 °C": "no growth of TiSi2, with solid SiC favoured", "550 to 650 °C": "no growth of TiSi2, with solid SiC favoured; the precursor by itself deposits more if its residues can form TiC"}}, "one_simulated_cycle": {"about": "Cycle 100 of rev-vdW-DF2's simulation at 400 °C, on each nm². Only the largest amounts are given.", "doses": [{"dose": "Ti(CH3CH(CH3)O)4", "gases_given_off_less_taken_up": {"CH3C(CH3)O(g)": 0.0085}, "left_after_its_purge": {"Si*": 15, "C*": 3.5, "O*": 1.1}, "change_in_solids": {}}, {"dose": "SiH3Cl", "gases_given_off_less_taken_up": {"H2(g)": 0.016, "SiH3Cl(g)": -0.011, "SiCl2(g)": 0.0052}, "left_after_its_purge": {"Si*": 15, "C*": 3.5, "O*": 1.1}, "change_in_solids": {}}]}, "simulated_window_up_to_400_°C": {"rev-vdW-DF2": "none", "r²SCAN+rVV10": "none", "optB88-vdW": "none", "RPBE": "none", "agreement": "No functional has one.", "rev-vdW-DF2, if every adsorbate crowds every other": "none", "rev-vdW-DF2, if a metal atom can join or leave the film with one halogen, as at a kink": "none"}}